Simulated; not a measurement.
{"formula": "SrAs2O6", "space_group": "P6_3/mcm", "property": "orbital make-up of the electronic states", "method": {"name": "r²SCAN, with Löwdin's projections of the states", "program": "our DFT code", "known_error": "In our tests on 61 crystals, our DFT code and VASP agreed within 0.05 eV on a centre and 1 point on a share nine times in ten, but another choice of orbitals often changes a share by 10 to 60% of itself, and typically moves a centre by 0.1 eV, or by 0.3 for an early metal's d and 0.7 for a metal's p."}, "notes": ["Our DFT code projects the states on free atoms' orbitals, made orthogonal by Löwdin's method, and our own script averages over energy, so counts and shares are approximate.", "A shell's centre is the mean energy of the middle 80% of its filled states, over all its element's atoms, and its marks are the means around their 10% and 90% points. Its count includes its share of the bonds, so a formally empty shell has one too.", "What a shell has below the lowest energy that is counted, as in the 2s bands of N, O and F, is left out, so its count can be short.", "Energies are from the valence-band top, and states are counted down to −12 eV, or −17 for As 4s. A shell may have gaps between its marks, so its centre is a mean and needn't be a level. Weight in a distant band can pull a mark far out, and the centre too.", "The shares of the highest filled and the lowest empty state are means over any states that are degenerate with them. Those within 0.3 eV can differ, since a flatter band nearby can outweigh that state.", "The empty d shell of Sr is projected on for the shares, and not for the counts.", "The d shell of Sr is wide enough to take in part of the neighbours' states, so its weight in the filled states can be too high.", "The remaining notes are on the crystal's structure and ground state.", "The gap in r²SCAN is typically 20 to 30% too narrow, by our tests."], "caution": "Some of these results are doubtful; see the notes after them.", "values": {"filled_shells": {"As 4s": {"electrons_per_atom": 0.7, "centre_eV": -9.03, "lower_mark_eV": -10.9, "upper_mark_eV": -7.0}, "As 4p": {"electrons_per_atom": 1.2, "centre_eV": -4.89, "lower_mark_eV": -6.4, "upper_mark_eV": -2.9}, "O 2p": {"electrons_per_atom": 5.0, "centre_eV": -2.1, "lower_mark_eV": -6.0, "upper_mark_eV": -0.2}}, "shares_within_0.3_eV_of_the_valence_band_top_percent": {"O 2p": 97, "Sr 4d": 1, "the rest": 2}, "shares_within_0.3_eV_of_the_conduction_band_bottom_percent": {"As 4s": 30, "O 2p": 27, "Sr 4d": 1, "the rest": 42}, "shares_of_the_highest_filled_state_percent": {"O 2p": 98, "the rest": 2}, "shares_of_the_lowest_empty_state_percent": {"As 4s": 29, "O 2p": 23, "Sr 4d": 1, "the rest": 47}}, "structure": {"cell": {"a": 4.868, "c": 10.924}, "sites": [["Sr", "2a", 0, 0, 0.25], ["As", "4d", "1/3", "2/3", 0], ["O", "12k", 0.3826, 0, 0.095]], "relaxed_in": "r²SCAN", "starting_structure": "a calculated one from the Materials Project"}, "ground_state": {"method": "r²SCAN", "program": "our DFT code", "energy_above_hull_meV_per_atom": 0, "magnetic_order": "none"}, "notes_on_the_results": {"notes": ["The rest of the states lies in shells that aren't named, such as most elements' outer s, or in no orbital, as between the atoms. At the conduction-band bottom it is so large that the named shells are a poor description. Most metals' empty p shells aren't projected on, so their neighbours' counts and shares take in part of that weight."]}, "run_times": {"this_property": ["Our DFT code, r²SCAN single point with density of states, 2 runs (18 atoms, 108 k-points, 845-point k-mesh for the density of states): 9 to 11 s each on 16 vCPUs (AMD EPYC).", "Of these, the runs added for the analysis of the shells (methods run: r²SCAN) used 2.9 vCPU-minutes.", "Of these, the runs added for the analysis of the band edges (methods run: r²SCAN) used 2.4 vCPU-minutes.", "A calculation may also rest on runs that weren't added for it."]}}